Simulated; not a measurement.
{"formula": "LiPdIrF6", "space_group": "P-31c", "property": "Bader charges", "method": {"name": "r²SCAN, with Bader's analysis of the density", "program": "our DFT code", "known_error": "In our tests on over 100 crystals, our DFT code's and VASP's mean charges of an element differed by 0.01 e in the median, and by about 0.3 e at most, in perchlorates, where our DFT code's match a calculation with all the electrons."}, "notes": ["A Bader charge is not an oxidation state: in a salt it's usually smaller, and in an alloy it also counts how the atoms share the space.", "Our own script averages the atoms' charges, and gives any maximum of the density on a bond between two like atoms of a non-metal or metalloid to those atoms.", "The values leave out spin–orbit coupling.", "The remaining notes are on the crystal's structure and ground state.", "With spin–orbit coupling a gap in r²SCAN is usually too narrow, so it needn't be nearer the real one than the gap without.", "r²SCAN can choose the wrong magnetic order, or give one to a crystal that really has none."], "caution": "The crystal's structure or ground state is in some doubt; see the notes after the results.", "values": {"mean_charges_e": {"Li": 0.92, "Pd": 1.3, "Ir": 1.79, "F": -0.67}, "mean_basin_volumes_Å3": {"Li": 2.8, "Pd": 15.2, "Ir": 13.7, "F": 12.7}}, "structure": {"cell": {"a": 5.178, "c": 9.323}, "sites": [["Li", "2c", "1/3", "2/3", 0.25], ["Pd", "2b", 0, 0, 0], ["Ir", "2d", "2/3", "1/3", 0.25], ["F", "12i", -0.0002, 0.3491, 0.6346]], "relaxed_in": "r²SCAN", "starting_structure": "a calculated one from the Alexandria database"}, "ground_state": {"method": "r²SCAN", "program": "our DFT code", "energy_above_hull_meV_per_atom": 16, "magnetic_order": "antiferromagnetic"}, "notes_on_the_results": {"notes": ["The remaining notes are on the crystal's structure and ground state.", "Without a U, the gap in r²SCAN of a compound with moments on an open d shell can be several times too narrow."]}, "run_times": {"this_property": ["Our DFT code, r²SCAN single point with Bader charges (18 atoms, 196 k-points, spin-polarised): 13 s on 16 vCPUs (AMD EPYC)."]}}